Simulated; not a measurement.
{"formula": "KNaBa2(BO3)2", "space_group": "C2/m", "property": "Bader charges", "method": {"name": "r²SCAN, with Bader's analysis of the density", "program": "our DFT code", "known_error": "In our tests on over 100 crystals, our DFT code's and VASP's mean charges of an element differed by 0.01 e in the median, and by about 0.3 e at most, in perchlorates, where our DFT code's match a calculation with all the electrons."}, "notes": ["A Bader charge is not an oxidation state: in a salt it's usually smaller, and in an alloy it also counts how the atoms share the space.", "Our own script averages the atoms' charges, and gives any maximum of the density on a bond between two like atoms of a non-metal or metalloid to those atoms.", "The remaining notes are on the crystal's structure and ground state.", "The gap in r²SCAN is typically 20 to 30% too narrow, by our tests."], "values": {"mean_charges_e": {"K": 0.83, "Na": 0.88, "Ba": 1.6, "B": 2.37, "O": -1.61}, "mean_basin_volumes_Å3": {"K": 17.1, "Na": 8.2, "Ba": 23.8, "B": 1.8, "O": 16.3}}, "structure": {"cell": {"a": 9.714, "b": 5.589, "c": 6.526, "beta": 100.76}, "sites": [["K", "2a", 0, 0, 0], ["Na", "2c", 0, 0, 0.5], ["Ba", "4i", 0.3296, 0, 0.2683], ["B", "4i", 0.3384, 0, 0.7338], ["O", "4i", 0.222, 0, 0.8279], ["O", "8j", 0.1032, 0.2877, 0.3187]], "relaxed_in": "r²SCAN", "starting_structure": "a calculated one from the Open Quantum Materials Database"}, "ground_state": {"method": "r²SCAN", "program": "our DFT code", "energy_above_hull_meV_per_atom": 0, "magnetic_order": "none"}, "run_times": {"this_property": ["Our DFT code, r²SCAN single point with Bader charges (12 atoms, 245 k-points): 28 s on 4 vCPUs (Intel Xeon)."]}}